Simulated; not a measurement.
{"formula": "CaAl2Si6O16·5H2O", "space_group": "P2_1", "property": "spin–orbit splittings at the band edges", "method": {"name": "r²SCAN with spin–orbit coupling", "program": "dft", "known_error": "In our tests on 11 semiconductors with no atom heavier than tellurium, r²SCAN's split-off energies were typically 5% under the measured ones (in Carrier and Wei, arXiv:cond-mat/0403409), while its gaps are usually too narrow, and its spin splittings have had only one test against measurement (Sakano et al., arXiv:1205.3005)."}, "notes": ["The bands, and so the gap, were made self-consistent with spin–orbit coupling, with no atom moved.", "Coordinates of k are in the reciprocal axes of the conventional cell.", "The remaining notes are on the crystal's structure and ground state.", "The gap in r²SCAN is typically 20 to 30% too narrow, by our tests."], "structure": {"cell": {"a": 7.271, "b": 17.4, "c": 7.451, "beta": 105.41}, "sites": [["Ca", "2a", 0.1952, 0.0003, 0.1492], ["Al", "2a", 0.2587, 0.8751, 0.5638], ["Al", "2a", 0.407, 0.644, 0.7568], ["H", "2a", -0.0064, 0.6409, 0.703], ["H", "2a", 0.0143, 0.5823, 0.1941], ["H", "2a", 0.0689, 0.0075, 0.7424], ["H", "2a", 0.0373, 0.85, 0.9756], ["H", "2a", 0.1979, 0.1616, 0.2472], ["H", "2a", 0.1699, 0.8355, 0.1768], ["H", "2a", 0.2144, 0.4404, 0.8687], ["H", "2a", 0.2148, 0.5282, 0.8921], ["H", "2a", 0.4239, 0.9195, 0.9349], ["H", "2a", 0.4649, 0.0054, 0.9183], ["Si", "2a", 0.1328, 0.7135, 0.4001], ["Si", "2a", 0.1715, 0.3854, 0.4071], ["Si", "2a", 0.2833, 0.2688, 0.7383], ["Si", "2a", 0.3734, 0.3006, 0.159], ["Si", "2a", 0.3973, 0.6417, 0.1864], ["Si", "2a", 0.4805, 0.5132, 0.4812], ["O", "2a", 0.0498, 0.9018, 0.6192], ["O", "2a", 0.0874, 0.0448, 0.8425], ["O", "2a", 0.0983, 0.2144, 0.6739], ["O", "2a", 0.103, 0.1214, 0.24], ["O", "2a", 0.1307, 0.4844, 0.852], ["O", "2a", 0.1499, 0.8684, 0.0667], ["O", "2a", 0.1947, 0.3345, 0.2302], ["O", "2a", 0.1941, 0.6735, 0.6016], ["O", "2a", 0.2011, 0.6609, 0.2455], ["O", "2a", 0.2132, 0.7997, 0.403], ["O", "2a", 0.2756, 0.3377, 0.5926], ["O", "2a", 0.2805, 0.4669, 0.4137], ["O", "2a", 0.2961, 0.3112, 0.9341], ["O", "2a", 0.3391, 0.9552, 0.4619], ["O", "2a", 0.3589, 0.6217, 0.9696], ["O", "2a", 0.4092, 0.2116, 0.2125], ["O", "2a", 0.4379, 0.8513, 0.7625], ["O", "2a", 0.468, 0.216, 0.7534], ["O", "2a", 0.443, 0.9675, 0.0056], ["O", "2a", 0.4938, 0.566, 0.3032], ["O", "2a", 0.495, 0.5637, 0.6651]], "relaxed_in": "r²SCAN", "starting_structure": "a measured one from the Crystallography Open Database"}, "values": {"r²SCAN_gap_without_the_coupling_eV": 5.91, "r²SCAN_gap_with_the_coupling_eV": 5.91, "valence_top_at": "zone-boundary point k = (0, 0, 0.5)", "conduction_bottom_at": "Γ", "valence_spin_splitting_meV": 0, "valence_spin_splitting_coefficient_α_eV_Å": "under 0.05", "conduction_spin_splitting_meV": 0, "conduction_spin_splitting_coefficient_α_eV_Å": "under 0.05"}, "ground_state": {"method": "r²SCAN", "program": "dft", "energy_above_hull_meV_per_atom": 6, "magnetic_order": "none"}, "notes_on_the_results": {"notes": ["Without the coupling, neither edge is a threefold level that lies clear of the other bands, so no split-off energy is given.", "Spins at the valence edge: the band's two branches lie within 1 meV of each other. Near the zone-boundary point k = (0, 0, 0.5) they have no splitting that is linear in k, or one with a coefficient under 0.05 eV Å.", "Spins at the conduction edge: the band's two branches lie within 1 meV of each other. Near Γ they have no splitting that is linear in k, or one with a coefficient under 0.05 eV Å."]}, "run_times": {"this_property": ["r²SCAN+SOC single point with band energies (80 atoms, 12 k-points, with a search for the band edges over many further k-points): 7.0 min on 16 vCPUs (AMD EPYC)."]}}